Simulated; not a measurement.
{"formula": "SnGeO4", "space_group": "Cmmm", "property": "Bader charges", "method": {"name": "r²SCAN, with Bader's analysis of the density", "program": "our DFT code", "known_error": "In our tests on over 100 crystals, our DFT code's and VASP's mean charges of an element differed by 0.01 e in the median, and by about 0.3 e at most, in perchlorates, where our DFT code's match a calculation with all the electrons."}, "notes": ["A Bader charge is not an oxidation state: in a salt it's usually smaller, and in an alloy it also counts how the atoms share the space.", "Our own script averages the atoms' charges, and gives any maximum of the density on a bond between two like atoms of a non-metal or metalloid to those atoms.", "The values leave out spin–orbit coupling.", "The remaining notes are on the crystal's structure and ground state.", "The gap of an oxide of Zn, Cd, In or tetravalent Sn in r²SCAN is often half the real one."], "values": {"mean_charges_e": {"Sn": 2.64, "Ge": 2.56, "O": -1.3}, "mean_basin_volumes_Å3": {"Sn": 9.4, "Ge": 6.4, "O": 12.0}}, "structure": {"cell": {"a": 6.428, "b": 6.545, "c": 3.043}, "sites": [["Sn", "2a", 0, 0, 0], ["Ge", "2c", 0.5, 0, 0.5], ["O", "4h", 0.2084, 0, 0.5], ["O", "4i", 0, 0.3166, 0]], "relaxed_in": "r²SCAN", "starting_structure": "a calculated one from the Open Quantum Materials Database"}, "ground_state": {"method": "r²SCAN", "program": "our DFT code", "energy_above_hull_meV_per_atom": 51, "magnetic_order": "none"}, "run_times": {"this_property": ["Our DFT code, r²SCAN single point with Bader charges (6 atoms, 576 k-points): 8 s on 4 vCPUs (AMD EPYC)."]}}